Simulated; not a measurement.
{"formula": "NaBaSbS3", "space_group": "P2_1/c", "property": "refractive index and optical absorption", "method": {"name": "r²SCAN+rVV10 by independent particles, moved to HSE06's gap, without excitons, local fields, phonons or spin–orbit coupling", "program": "dft", "known_error": "In our tests on 54 crystals with direct gaps over 1.2 eV, it missed the refractive index measured below the gap by 3% on average, while Abbe numbers were about a quarter too high, and absorption near the edge was often only half the measured."}, "notes": ["Local fields, which are strong in a molecule or a molecular ion, would lower the index most along its bonds, and can halve the birefringence. If p, d or f levels of Sb form a band edge, spin–orbit coupling mixes them, which can shrink the spread between polarisations.", "The onsets share the error of HSE06's gap. In our tests on 150 semiconductors to which it gave 1 to 4 eV, HSE06 missed the measured gap by 0.3 eV on average, and was up to about 1 eV too narrow in ionic ones.", "Coordinates of k are in the reciprocal axes of the conventional cell.", "The remaining notes are on the crystal's structure and ground state.", "The gap in r²SCAN+rVV10 is typically 20 to 30% too narrow, by our tests."], "caution": "Some of these results are doubtful; see the notes after them.", "values": {"refractive_index_at_long_wavelengths": 2.34, "electronic_permittivity": 5.49, "refractive_index_at_589_nm": 2.52, "refractive_index_at_589_nm_by_polarisation": {"at 9° from c": 2.38, "along b": 2.55, "nearly perpendicular to the bc plane": 2.62}, "birefringence_at_long_wavelengths": 0.168, "birefringence_at_589_nm": 0.234, "abbe_number": null, "onset_of_direct_absorption_at_1_per_μm_eV": 2.76, "onset_above_band_gap_eV": 0.02, "onset_of_direct_absorption_at_10_per_μm_eV": 3.29, "direct_absorption_at_589_nm_per_μm": 0, "efficiency_of_an_ideal_solar_cell_0.5_μm_thick_by_direct_absorption_percent": 7.6}, "structure": {"cell": {"a": 6.059, "b": 14.215, "c": 7.785, "beta": 105.29}, "sites": [["Na", "4e", 0.2471, 0.2098, 0.0674], ["Ba", "4e", 0.3319, 0.5816, 0.7266], ["Sb", "4e", 0.127, 0.5976, 0.1656], ["S", "4e", 0.1946, 0.0421, 0.8581], ["S", "4e", 0.2414, 0.7175, 0.3924], ["S", "4e", 0.2866, 0.1199, 0.3901]], "relaxed_in": "r²SCAN+rVV10", "starting_structure": "a measured one from the Crystallography Open Database"}, "ground_state": {"method": "r²SCAN+rVV10", "program": "dft", "energy_above_hull_meV_per_atom": 0, "magnetic_order": "none"}, "notes_on_the_results": {"notes": ["Every transition is moved up by 0.46 eV, which makes the least direct gap 2.74 eV, as in HSE06. That is also its band gap.", "The transition across r²SCAN+rVV10's least direct gap, at the zone-boundary point k = (0.5, 0, 0), is allowed: its Kane energy 2|p|²/m is 1.59 eV, as a mean over polarisations.", "Some polarisation reaches 1 per μm at 2.74 eV, and at 3.01 eV all of them do, a spread of 0.27 eV. The first polarisation lies at 5° from a and the last perpendicular to the ab plane, 85° apart.", "Up to 10 eV, the mean ε₂, smoothed, has peaks of 4.9 at 4.1 eV and 7.8 at 5.9 eV.", "The mean index rises by 0.1829 from 656 to 486 nm, for an Abbe number of 8.3, which doesn't count, since the crystal absorbs at or near those wavelengths.", "Sunlight (AM1.5G) offers 3.6 mA/cm² above the band gap of 2.74 eV, of which a film 500 nm thick on a mirror, with no reflection at its front, absorbs 3.4. With only the radiative loss of a perfect absorber with that gap, a film's efficiency would be 7.6%.", "Spin–orbit coupling, which is left out, narrows the least direct gap by 0.06 eV, and may move the onsets by as much."]}, "run_times": {"this_property": ["HSE06 single point with band energies (24 atoms, 18 k-points, bands at 6 k-points): 35 s on 32 vCPUs (AMD EPYC).", "r²SCAN+rVV10 single point with independent-particle optics, 2 runs (24 atoms, 24 k-points): 30 s (1 k-point for the optics, 63 empty bands) and 9.4 min (136 empty bands) on 16 vCPUs (AMD EPYC).", "Together these used 3.0 vCPU-hours."]}}